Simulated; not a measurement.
{"formula": "CuPS3", "space_group": "C2/m", "property": "electronic permittivity and Born charges", "method": {"name": "HSE06 perturbation theory, with the ions held, on the structure from r²SCAN", "program": "dft", "known_error": "In our tests of HSE06 on 19 crystals without moments, the electronic permittivity was typically 2% from the measured one, and at worst 35% too low."}, "notes": ["The indices and the reflectance, at normal incidence, hold well below the gap and above the vibrations, and the polarisability is by Clausius and Mossotti's relation. A single permittivity is a mean over directions, and the single index and the reflectance follow from the mean electronic permittivity. The principal indices are listed lowest first, and the birefringence is their spread.", "Tensors have x along a and y in the plane of a and b, and a Born tensor is that of the atom at its site's listed position, with a row for each direction of the field. An element's sites are numbered in the structure's order.", "The structure's stability wasn't tested in HSE06.", "The remaining notes are on the crystal's structure and ground state.", "r²SCAN puts Cu's and Ag's filled d levels too high, so such a compound's gap is typically 0.6 to 1.1 eV too narrow, and can close."], "caution": "Some of these results are doubtful; see the notes after them.", "values": {"electronic_permittivity": 5.43, "refractive_index": 2.33, "principal_refractive_indices": [2.172, 2.362, 2.45], "birefringence": 0.278, "reflectance_below_the_gap": 0.16, "electronic_polarisability_Å3_per_formula_unit": 15.3, "electronic_permittivity_tensor": [[5.97, 0, 0.11], [0, 4.72, 0], [0.11, 0, 5.61]], "born_charges_e": [{"site": "Cu", "mean": 0.77, "tensor": [[0.82, 0, 0.13], [0, 0.78, 0], [-0.07, 0, 0.7]]}, {"site": "P", "mean": 2.74, "tensor": [[3.52, 0, -0.51], [0, 0.48, 0], [1.14, 0, 4.21]]}, {"site": "S1", "mean": -1.08, "tensor": [[-0.62, 0, -0.31], [0, -0.54, 0], [-0.85, 0, -2.07]]}, {"site": "S2", "mean": -1.25, "tensor": [[-2.43, 0, -0.12], [0, -0.36, 0], [-0.72, 0, -0.94]]}, {"site": "S3", "mean": -1.18, "tensor": [[-1.28, 0, 0.82], [0, -0.37, 0], [0.49, 0, -1.89]]}]}, "structure": {"cell": {"a": 10.544, "b": 6.463, "c": 7.76, "beta": 125.71}, "sites": [["Cu", "4g", 0, 0.2512, 0], ["P", "4i", 0.3574, 0, 0.2883], ["S", "4h", 0, 0.2598, 0.5], ["S", "4i", 0.1534, 0, 0.2556], ["S", "4i", 0.3476, 0, 0.0188]], "relaxed_in": "r²SCAN", "starting_structure": "a calculated one from the Alexandria database"}, "ground_state": {"method": "r²SCAN", "program": "dft", "energy_above_hull_meV_per_atom": 65, "magnetic_order": "none"}, "notes_on_the_results": {"notes": ["Where the gap without exact exchange is narrow or closed, as it is here, HSE06's electronic permittivity can be far off.", "The remaining notes are on the crystal's structure and ground state.", "The crystal lies 65 meV per atom above another structure of this formula, one from the Materials Project in space group P4_2/mnm."]}, "run_times": {"this_property": ["HSE06 single point (10 atoms, 45 k-points): 9 s on 16 vCPUs (AMD EPYC).", "HSE06 DFPT permittivity and Born charges with their ground state (10 atoms, 45 k-points, further k-points of its own for the field's response): 41 s on 32 vCPUs (AMD EPYC).", "Together these used 24 vCPU-minutes."]}}